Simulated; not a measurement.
{"formula": "BiTeI", "space_group": "P3m1", "property": "the electronic and static permittivities, Born charges and optical vibrations at Γ", "method": {"name": "the dielectric response, starting from the crystal as relaxed in revPBE+D3", "program": "our DFT code", "run_in": "revPBE+D3", "as_run": ["Our DFT code calculated the response to a field and the vibrations at Γ by perturbation theory in revPBE+D3, for the relaxed crystal. The k-mesh may be coarse for the vibrations. It wasn't refined further, since a small error in their forces would change the static permittivity by under 4%."], "by_quantity": ["birefringence: revPBE+D3, of the electrons alone, at long wavelengths; in size", "refractive index: revPBE+D3, of the electrons alone, at long wavelengths"], "in_general": "Perturbation theory gives the electronic permittivity and, except in most magnets, the Born charges. Where it can't take the ground state's functional, another stands in. Harmonic vibrations give the ions' part. Against measurements, r²SCAN's electronic permittivity was typically 5% off (HSE06's 2%), at worst 31% high or 66% low, and the top frequency 3%. Across 120 crystals, r²SCAN's static permittivity was typically 4% off below 20, and 21% above. Our DFT code gives the electrons' response and force constants. A repeat uses VASP. Our own scripts take slopes where runs give only forces or Berry phases, impose symmetry and sum rules, find the modes, and apply Gonze and Lee's formulas.", "caveats": ["It is sometimes given in P3, a subgroup of this structure's P3m1."]}, "notes": ["Our DFT code calculated the response to a field and the vibrations at Γ by perturbation theory in revPBE+D3, for the relaxed crystal. The k-mesh may be coarse for the vibrations. It wasn't refined further, since a small error in their forces would change the static permittivity by under 4%."], "caution": "Some of these results are doubtful; see the notes after them.", "structure": {"cell": {"a": 4.311, "c": 6.746}, "sites": [["Bi", "1a", 0, 0, 0], ["Te", "1b", "1/3", "2/3", 0.2562], ["I", "1c", "2/3", "1/3", 0.6861]], "relaxed_in": "revPBE+D3", "starting_structure": "a calculated one from the Materials Project"}, "values": {"electronic_permittivity": 13.47, "static_permittivity": 27.6, "refractive_index": 3.67, "birefringence": 0.577, "lowest_optical_vibration_at_Γ_in_cm⁻¹": 66, "highest_vibration_at_Γ_without_the_longitudinal_shift_in_cm⁻¹": 154, "highest_vibration_at_Γ_with_the_longitudinal_shift_in_cm⁻¹": 157}, "notes_on_the_results": {"notes": ["Electronic permittivity ε∞, with the ions held: 14.84 in the plane of a and b and 10.73 along c, with a mean of 13.47. Well below the gap and above the vibrations, the mean gives a refractive index of 3.670, and the birefringence is 0.577, with the lower index for a field along c. In revPBE+D3, whose gaps are usually too narrow, the least direct gap is only 1.15 eV, and spin–orbit coupling is left out, so the index and the figures that follow from it may be far off.", "Born charges in e, as means over directions: Bi +4.34 (principal values +2.13, +5.44 and +5.44), Te −1.75 (principal values −2.66, −2.66 and +0.08), I −2.59 (principal values −2.78, −2.78 and −2.21). For a shift and a field along c they are +2.13, +0.08 and −2.21.", "Static permittivity, with the ions free and the cell held: 34.9 in the plane of a and b and 13.1 along c, with a mean of 27.6. Of the 14.1 that the ions add to the mean, 10.8 comes from the vibration at 66 cm⁻¹ (kinetic energy 67% I and 32% Bi) and 2.55 from that at 110 cm⁻¹ (72% Te and 23% Bi). The polar vibrations' mean frequency, weighted by what each adds and taken over inverse squares, is 71 cm⁻¹.", "Optical vibrations at Γ, without the longitudinal shift, in cm⁻¹: 66* (×2), 101*, 110* (×2), 154*. Those marked * are infrared-active. The lowest one's kinetic energy is 67% I and 32% Bi, and the highest one's 54% Te and 44% Bi. With the field that a long polar wave brings, the highest frequency in any direction is 157 cm⁻¹, and that vibration's kinetic energy is 48% Te and 48% Bi."], "on_the_method": {"caveats": ["In revPBE+D3, whose gaps are usually too narrow, the least direct gap is only 1.15 eV, and spin–orbit coupling is left out, so the index and the figures that follow from it may be far off."]}}, "run_times": {"this_calculation": ["Our DFT code, revPBE+D3 DFPT Γ-point phonons, permittivity and Born charges with their ground state (3 atoms, 243 k-points, 400-point k-mesh for the field's response in a reduced basis): 3.0 min on 4 vCPUs (Intel Xeon)."]}}